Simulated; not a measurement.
{"material": "amorphous SiO₂/largely crystalline HfO₂ with an oxide layer of 75% Pa and 25% Ga", "family": "dipole layers between amorphous silica and largely crystalline hafnia", "design": {"dopant": "Pa", "codopant": "Ga", "share": 25}, "added_cations_1e14_per_cm2": {"Ga": 1.81, "Pa": 5.44}, "method": "Learned potentials made this structure. NEP89 quenched the two films, and PET-MAD relaxed them, and then, with every mass set to 25 u, melted the middle of the stack at 5000 K, held it at 3200 K for 4.5 ps, cooled it to 1400 K in 9 ps and then to 100 K, and relaxed it. r²SCAN at 500 eV (PAW, Γ point, dipole correction) then relaxed it for up to 12 steps, towards 0.12 eV/Å. Atoms tagged 0 stayed where the potentials put them, and those tagged 2 moved as one body. The undoped stacks' and crystalline oxides' values were calculated beforehand in the DFT code, with the same PAW files. A threshold shift is the vacuum step of a blank, which is the same stack with a layer of HfO₂, less this stack's.", "check_against_measurements": "This method missed its check: for six elements, differences between mean shifts were 0.32 V off, where 0.25 was allowed and predicting no change gives 0.44. That supports a large change's direction, and not its size. The other quantities are unchecked. No measured shift was compared for Ga. No measured shift was compared for Pa.", "limits": "There is no silicon channel, gate metal or fixed charge, and the layer was put at the interface by hand. The potentials have no explicit long-range electrostatics. PET-MAD's energies favour large dipoles more than r²SCAN's do, so it probably exaggerates differences between layers. The slab's free faces can set its gap. The melt's height is fixed by an assumed volume for each oxide, which the added thickness mostly repeats.", "note": "This is one small glass. Its step scatters from glass to glass by 0.6 to 1.2 V, depending on the layer, so only the mean of many is a prediction. A state's shares are as the DFT code divides it among the atoms, and another division would give other shares.", "zero_of_the_shifts": "The blank only adds HfO₂ to HfO₂, which should shift nothing, yet its vacuum step lies 0.26 ± 0.05 V from that of the stack with no layer, for an unknown cause. So the zero of these shifts is unsure by about that much, and those from the blank were mostly more negative than the measured ones. This layer's mean shift is negative from the blank and positive from the stack with no layer, so the calculation doesn't show which way it moves a threshold.", "threshold_shift_of_all_cells_V": {"mean": -0.136, "standard_error": 0.065, "cells": 128, "mean_from_the_stack_with_no_layer": 0.129}, "r2SCAN": {"vacuum_step_hafnia_less_silica_eV": -1.074, "slab_gap_eV": 2.681, "highest_filled_state_shares": {"Si": 0.0, "O": 0.94, "Hf": 0.05, "Pa": 0.01, "Ga": 0.0}, "lowest_empty_state_shares": {"Si": 0.0, "O": 0.08, "Hf": 0.0, "Pa": 0.91, "Ga": 0.0}, "threshold_shift_V": -0.466, "largest_force_left_eV_per_angstrom": 0.081, "dopants": {"Ga": {"effective_coordination_number": 4.38, "oxygen_bond_angstrom": 1.893, "share_of_its_oxygens_on_Si": 0.12, "share_of_its_oxygens_on_Hf": 0.5}, "Pa": {"effective_coordination_number": 5.66, "oxygen_bond_angstrom": 2.198, "share_of_its_oxygens_on_Si": 0.3, "share_of_its_oxygens_on_Hf": 0.48}}, "Si_O_Si_bridges": 41, "oxygens_on_one_Si": 14, "O_O_bonds": 0}, "structure_from_the_learned_potentials": {"cell_angstrom": [10.5, 10.5, 30.0], "elements": "Si O Si O O O O Si Si Si O Si Si O O O O O Si O O O Si Si O O Si O O Si Si O Si O O O O O Si O O Si O O O O O Si Si O O O O Si Si O O O O O O Si Si O O O O Si O Si O O O Hf Hf O Hf Hf O Hf Hf O O O O O O O O O Hf Hf Hf O O O O O O O Hf Hf Hf Hf O O O O Hf O O O Hf O O Hf O O O O O Hf O O O O O Hf O O O O Hf O Hf Hf Hf Hf O O O O O Hf O O O Pa O O O Pa O Ga O Ga O O Pa O Pa O O O O O O Pa Pa O", "tags": "11111001000011011001110101010110000100111000010100101100000111001011101122211121121121111122211112121112121211111212221211212212111211111211122111111111111111111111111111", "positions_angstrom": [[7.449, 5.929, 9.997], [8.13, 0.111, 15.775], [2.567, 3.578, 10.698], [9.545, 8.822, 14.271], [7.286, 0.176, 10.055], [4.228, 0.771, 6.135], [3.615, 0.023, 8.49], [10.267, 6.377, 10.266], [8.544, 1.323, 6.251], [1.654, 8.799, 6.756], [7.317, 7.693, 6.233], [6.32, 3.353, 6.288], [5.107, 7.369, 11.27], [7.626, 4.315, 9.717], [10.498, 6.438, 8.677], [6.312, 6.233, 11.136], [1.535, 3.554, 11.939], [3.289, 8.769, 6.586], [4.272, 9.977, 7.105], [5.893, 8.767, 11.314], [1.918, 8.654, 13.489], [10.186, 4.84, 10.732], [1.027, 1.058, 5.967], [6.298, 3.493, 9.19], [3.034, 5.487, 8.152], [6.105, 2.429, 10.332], [7.544, 6.204, 6.875], [8.713, 6.806, 10.573], [8.376, 9.32, 8.116], [5.173, 2.222, 11.615], [10.431, 3.546, 11.609], [3.107, 3.1, 7.262], [0.102, 6.146, 7.097], [7.594, 2.522, 5.703], [7.888, 10.376, 5.836], [10.05, 2.26, 10.725], [9.104, 5.886, 6.568], [1.35, 9.315, 8.297], [2.148, 9.12, 15.039], [9.824, 10.365, 9.932], [0.957, 7.145, 11.024], [2.081, 4.222, 7.797], [1.308, 1.248, 7.572], [0.946, 4.78, 6.789], [2.177, 1.953, 5.188], [3.677, 2.474, 11.021], [8.712, 1.345, 7.896], [6.644, 10.194, 11.486], [7.343, 9.203, 6.836], [6.665, 4.953, 6.295], [5.554, 3.217, 12.813], [1.139, 9.95, 5.708], [5.456, 0.684, 12.001], [3.968, 5.669, 9.433], [8.544, 0.18, 9.02], [5.803, 9.532, 7.227], [6.145, 2.661, 7.766], [0.892, 7.412, 6.447], [7.179, 6.339, 8.454], [9.767, 3.458, 13.052], [1.744, 3.559, 9.278], [0.224, 0.792, 10.876], [2.012, 0.276, 8.684], [4.918, 3.121, 5.45], [3.194, 5.085, 10.761], [10.025, 1.533, 5.606], [1.704, 0.728, 10.197], [2.821, 4.254, 15.632], [5.154, 4.625, 9.15], [3.613, 2.255, 5.961], [4.378, 7.178, 9.792], [2.503, 2.746, 16.134], [1.982, 9.662, 22.963], [8.988, 7.991, 24.093], [0.249, 5.554, 22.484], [10.366, 5.787, 20.473], [8.897, 2.633, 21.92], [0.02, 3.877, 19.296], [8.998, 4.565, 22.99], [1.355, 1.324, 16.973], [5.601, 7.683, 20.029], [7.239, 6.746, 24.221], [3.968, 7.085, 12.395], [7.276, 1.303, 21.803], [5.486, 1.599, 23.667], [0.222, 4.496, 17.341], [4.722, 7.183, 18.226], [7.815, 3.782, 16.285], [2.011, 6.955, 18.731], [9.801, 7.129, 18.156], [3.729, 0.263, 23.5], [7.23, 0.263, 23.511], [5.486, 7.999, 24.086], [10.342, 6.366, 13.338], [3.762, 3.647, 21.522], [0.862, 1.925, 18.831], [4.009, 8.901, 20.656], [3.741, 9.185, 24.803], [9.47, 6.103, 15.797], [8.989, 1.595, 23.683], [4.201, 0.244, 19.668], [3.611, 5.21, 18.843], [6.117, 3.826, 14.572], [3.749, 5.558, 22.483], [5.441, 1.912, 19.956], [1.988, 1.599, 23.665], [3.843, 6.311, 20.549], [1.977, 7.092, 22.286], [8.056, 6.064, 17.332], [3.625, 1.107, 21.6], [9.032, 2.451, 19.884], [7.362, 7.57, 18.649], [2.048, 2.714, 21.946], [5.499, 4.571, 22.98], [5.406, 4.328, 18.778], [0.228, 0.261, 23.51], [5.479, 7.091, 22.28], [3.738, 6.744, 24.224], [8.664, 9.534, 19.837], [0.234, 9.181, 24.811], [5.843, 9.688, 16.737], [0.098, 0.061, 19.774], [7.228, 9.184, 24.812], [2.061, 4.177, 19.543], [1.998, 4.569, 22.982], [0.239, 6.74, 24.23], [7.16, 3.732, 21.235], [7.254, 5.555, 22.483], [0.268, 3.55, 21.5], [4.246, 4.471, 14.89], [5.553, 1.968, 15.64], [5.488, 9.664, 22.951], [7.023, 3.171, 19.152], [10.064, 10.417, 17.81], [0.934, 6.446, 17.126], [9.075, 7.392, 20.133], [5.493, 2.614, 21.902], [1.985, 7.994, 24.092], [6.163, 7.692, 14.214], [6.244, 5.807, 16.37], [0.234, 1.05, 21.621], [8.992, 7.088, 22.285], [8.982, 9.658, 22.966], [2.192, 8.058, 20.381], [0.222, 0.44, 12.44], [1.794, 7.704, 15.806], [3.462, 0.675, 17.716], [8.287, 7.237, 14.027], [7.594, 5.223, 13.988], [5.902, 9.649, 19.359], [8.408, 4.694, 18.79], [5.368, 7.663, 16.133], [3.723, 9.523, 15.319], [7.374, 1.832, 16.124], [2.066, 10.048, 19.646], [4.572, 0.488, 16.249], [7.809, 10.112, 12.614], [1.25, 10.377, 15.5], [9.301, 0.441, 14.036], [0.258, 8.583, 20.567], [1.841, 6.647, 12.924], [7.928, 2.263, 14.32], [1.571, 4.866, 14.739], [7.228, 6.496, 20.707], [7.733, 7.916, 16.21], [2.852, 5.296, 16.921], [10.329, 2.059, 15.727], [9.707, 3.997, 15.103], [7.889, 9.755, 17.876], [7.32, 1.511, 17.948]]}, "structure_after_r2SCAN": {"cell_angstrom": [10.5, 10.5, 30.0], "elements": "Si O Si O O O O Si Si Si O Si Si O O O O O Si O O O Si Si O O Si O O Si Si O Si O O O O O Si O O Si O O O O O Si Si O O O O Si Si O O O O O O Si Si O O O O Si O Si O O O Hf Hf O Hf Hf O Hf Hf O O O O O O O O O Hf Hf Hf O O O O O O O Hf Hf Hf Hf O O O O Hf O O O Hf O O Hf O O O O O Hf O O O O O Hf O O O O Hf O Hf Hf Hf Hf O O O O O Hf O O O Pa O O O Pa O Ga O Ga O O Pa O Pa O O O O O O Pa Pa O", "tags": "11111001000011011001110101010110000100111000010100101100000111001011101122211121121121111122211112121112121211111212221211212212111211111211122111111111111111111111111111", "positions_angstrom": [[7.426, 5.936, 9.999], [8.033, 0.032, 15.648], [2.578, 3.568, 10.699], [9.456, 8.741, 14.234], [7.281, 0.193, 10.047], [4.228, 0.771, 6.135], [3.615, 0.023, 8.49], [10.246, 6.38, 10.248], [8.544, 1.323, 6.251], [1.654, 8.799, 6.756], [7.317, 7.693, 6.233], [6.32, 3.353, 6.288], [5.075, 7.398, 11.258], [7.616, 4.323, 9.736], [10.498, 6.438, 8.677], [6.3, 6.276, 11.141], [1.51, 3.519, 11.906], [3.289, 8.769, 6.586], [4.272, 9.977, 7.105], [5.842, 8.805, 11.282], [1.84, 8.7, 13.316], [10.19, 4.84, 10.692], [1.027, 1.058, 5.967], [6.294, 3.494, 9.193], [3.034, 5.487, 8.152], [6.1, 2.431, 10.331], [7.544, 6.204, 6.875], [8.699, 6.804, 10.582], [8.376, 9.32, 8.116], [5.197, 2.257, 11.64], [10.422, 3.518, 11.52], [3.107, 3.1, 7.262], [0.102, 6.146, 7.097], [7.594, 2.522, 5.703], [7.888, 10.376, 5.836], [10.062, 2.249, 10.607], [9.104, 5.886, 6.568], [1.35, 9.315, 8.297], [2.075, 9.062, 14.883], [9.821, 10.332, 9.927], [0.957, 7.14, 10.982], [2.081, 4.222, 7.797], [1.308, 1.248, 7.572], [0.946, 4.78, 6.789], [2.177, 1.953, 5.188], [3.687, 2.481, 11.066], [8.712, 1.345, 7.896], [6.632, 10.209, 11.471], [7.343, 9.203, 6.836], [6.665, 4.953, 6.295], [5.591, 3.271, 12.807], [1.139, 9.95, 5.708], [5.486, 0.718, 12.037], [3.959, 5.664, 9.437], [8.544, 0.18, 9.02], [5.803, 9.532, 7.227], [6.145, 2.661, 7.766], [0.892, 7.412, 6.447], [7.179, 6.339, 8.454], [9.711, 3.394, 12.934], [1.763, 3.55, 9.277], [0.22, 0.784, 10.844], [2.012, 0.276, 8.684], [4.918, 3.121, 5.45], [3.183, 5.086, 10.771], [10.025, 1.533, 5.606], [1.71, 0.718, 10.2], [2.67, 4.148, 15.468], [5.152, 4.628, 9.159], [3.613, 2.255, 5.961], [4.366, 7.179, 9.776], [2.422, 2.622, 15.942], [1.856, 9.548, 22.773], [8.862, 7.877, 23.903], [0.123, 5.44, 22.295], [10.294, 5.688, 20.289], [8.772, 2.523, 21.742], [-0.096, 3.788, 19.138], [8.871, 4.451, 22.8], [1.284, 1.235, 16.859], [5.475, 7.577, 19.846], [7.112, 6.632, 24.031], [3.909, 7.11, 12.363], [7.151, 1.196, 21.616], [5.36, 1.485, 23.477], [0.083, 4.405, 17.18], [4.636, 7.095, 17.983], [7.696, 3.75, 16.287], [1.884, 6.863, 18.495], [9.668, 7.001, 17.953], [3.603, 0.149, 23.31], [7.104, 0.149, 23.322], [5.359, 7.885, 23.896], [10.315, 6.378, 13.217], [3.638, 3.538, 21.338], [0.739, 1.822, 18.676], [3.881, 8.794, 20.456], [3.614, 9.071, 24.613], [9.376, 6.021, 15.634], [8.862, 1.481, 23.493], [4.077, 0.146, 19.506], [3.495, 5.097, 18.653], [6.004, 3.906, 14.625], [3.623, 5.444, 22.293], [5.324, 1.824, 19.773], [1.861, 1.485, 23.475], [3.72, 6.216, 20.338], [1.851, 6.978, 22.096], [7.918, 5.916, 17.173], [3.495, 0.989, 21.404], [8.895, 2.39, 19.696], [7.245, 7.473, 18.464], [1.926, 2.608, 21.768], [5.373, 4.457, 22.79], [5.31, 4.254, 18.568], [0.102, 0.147, 23.32], [5.353, 6.977, 22.091], [3.612, 6.63, 24.034], [8.543, 9.399, 19.699], [0.108, 9.067, 24.622], [5.736, 9.634, 16.575], [-0.019, -0.087, 19.62], [7.102, 9.07, 24.622], [1.955, 4.063, 19.348], [1.872, 4.455, 22.792], [0.113, 6.626, 24.04], [7.028, 3.627, 21.053], [7.127, 5.441, 22.293], [0.144, 3.439, 21.317], [4.05, 4.418, 14.68], [5.478, 1.972, 15.552], [5.361, 9.55, 22.761], [6.906, 3.077, 18.983], [9.87, 10.32, 17.688], [0.813, 6.33, 16.896], [8.957, 7.251, 19.943], [5.369, 2.514, 21.728], [1.858, 7.88, 23.902], [6.076, 7.597, 14.018], [6.062, 5.665, 16.071], [0.095, 0.938, 21.428], [8.865, 6.974, 22.095], [8.856, 9.544, 22.776], [2.073, 7.927, 20.173], [0.181, 0.475, 12.418], [1.816, 7.552, 15.512], [3.369, 0.635, 17.56], [8.226, 7.158, 13.918], [7.641, 5.121, 13.91], [5.809, 9.556, 19.207], [8.287, 4.674, 18.707], [5.248, 7.607, 15.919], [3.632, 9.495, 15.179], [7.298, 1.762, 16.009], [1.944, 9.918, 19.411], [4.493, 0.46, 16.104], [7.818, 10.09, 12.581], [1.116, 10.226, 15.44], [9.291, 0.352, 14.02], [0.149, 8.449, 20.385], [1.789, 6.66, 12.87], [7.958, 2.261, 14.311], [1.372, 4.77, 14.66], [7.093, 6.398, 20.527], [7.536, 7.78, 16.037], [2.709, 5.166, 16.763], [10.274, 1.982, 15.599], [9.584, 3.901, 14.959], [7.734, 9.645, 17.778], [7.197, 1.382, 17.811]]}, "run_times": ["melt and quench of 2 cells with the learned potential PET-MAD, 64 runs (170 atoms): 2,707 to 6,638 s each on 4 vCPUs (AMD EPYC, Intel Xeon).", "r²SCAN relaxation, 128 runs (170 atoms): 291 to 1,567 s each on 16 vCPUs (AMD EPYC, Intel Xeon).", "HSE06 single point, 4 runs (170 atoms): 476 to 1,054 s each on 16 vCPUs (AMD EPYC, Intel Xeon)."]}